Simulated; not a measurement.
{"formula": "BaGa(BO3)F2", "space_group": "P6_3/m", "property": "point defect", "of": {"defect": "Cl on O's site"}, "method": {"name": "HSE06 supercell at one k-point, with the atoms held where r²SCAN left them after a search in PBEsol, and corrected for its size", "program": "VASP 6.6.1, with our DFT code for the band gap and the permittivities, and pydefect 0.10.1 for the correction", "known_error": "Twenty donors' levels were 0.13 eV from measured ones on average, but the eight deeper than 0.1 eV were 0.3 off and the worst 1.2."}, "notes": ["Charges from +1 to −1 were calculated, in a supercell of 64 atoms whose images lie 9.6 Å apart. There, at one mean-value k-point, away from Γ, VASP relaxed nine defect structures with PBEsol, and then, with r²SCAN, the best at each charge that the defect held. A relaxation stops, often at its first step in the second functional, once it is predicted to gain under 4 meV more in the first or 8 meV in the second, and that gain is counted. One that runs out of steps may have up to 50 meV left. The size correction (after Kumagai and Oba) uses a static permittivity of 9.4 to 10.1 by axis.", "Only the nearest neighbours are listed, so longer bonds may be left out.", "The remaining notes are on the crystal's structure and ground state.", "The gap in r²SCAN is typically 20 to 30% too narrow, by our tests."], "caution": "Some of these results are doubtful; see the notes after them.", "structure": {"cell": {"a": 4.894, "c": 9.579}, "sites": [["Ba", "2b", 0, 0, 0], ["Ga", "2c", "1/3", "2/3", 0.25], ["B", "2d", "2/3", "1/3", 0.25], ["O", "6h", 0.3753, 0.0652, 0.25], ["F", "4f", "1/3", "2/3", 0.0457]], "relaxed_in": "r²SCAN", "starting_structure": "a measured one from the Crystallography Open Database"}, "values": {"host_band_gap_eV": 7.21, "stable_charges": [1, -1], "transition_levels": [{"charges": "+1/-1", "above_valence_band_eV": 5.77, "below_conduction_band_eV": 1.44}]}, "ground_state": {"method": "r²SCAN", "program": "our DFT code", "energy_above_hull_meV_per_atom": 0, "magnetic_order": "none"}, "notes_on_the_results": {"notes": ["VASP then ran HSE06 on three of the defect's structures and on the perfect cell, with the atoms held. Those are the states that were stable in r²SCAN or might become so, and the hybrid hasn't tested any other charge. The valence-band top is the perfect cell's highest level, moved by r²SCAN's step from its k-point to the true top, and the gap of 7.2 eV is HSE06's by our DFT code.", "As the Fermi level rises through the gap, the defect's charge goes from +1 to −1. (+1/−1) lies 5.77 eV above the valence-band top and 1.44 eV below the conduction-band bottom. It takes more than one electron at once (negative U), and there the charge 0 lies 0.61 eV higher.", "Counting from the valence-band top, the study from r²SCAN's energies, in the same gap, has (+1/−1) at 5.74 eV.", "At a charge of +1, it has 1 B at 1.84 Å and 1 Ga at 2.32 Å, where O had 1 B at 1.37 Å and 1 Ga at 1.86 Å. At a charge of −1, it has 1 B at 1.81 Å and 1 Ga at 2.52 Å, where O had 1 B at 1.37 Å and 1 Ga at 1.86 Å, and one F atom has moved 1.1 Å away from the defect's site.", "HSE06 often makes so wide a gap too narrow, by a few tenths of an eV or, in the widest, by over 2 eV, so levels may lie further from one edge or both than is given, and one just inside the true gap may be missed."]}, "run_times": {"this_property": ["Our DFT code, r²SCAN single point (16 atoms, 75 k-points): 12 s on 4 vCPUs (AMD EPYC).", "Our DFT code, HSE06 single point with band energies (16 atoms, 32 k-points, bands at 1 k-point): 29 s on 16 vCPUs (AMD EPYC).", "Our DFT code, r²SCAN single point with band energies (16 atoms, 108 k-points, bands at 4 k-points): 19 s on 4 vCPUs (Intel Xeon).", "Our DFT code, r²SCAN DFPT Γ-point phonons, permittivity and Born charges with their ground state (16 atoms, 75 k-points, further k-points of its own for the field's response): 20 s on 16 vCPUs (AMD EPYC).", "pydefect, finite-size charge corrections, 10 runs: 2 to 4 s each on 4 vCPUs, summing to 24 s.", "Its runs, timed or not, include those on the perfect crystal, and the semilocal search for the defect's structures."]}}